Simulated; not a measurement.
{"series": "The residual resistivity of silicides with Mo on sites of the other element, about 6 for each 100 of all the crystal's sites", "what_changes": "the host", "about": "These values are gathered from the members' own records, and the series may have further members that aren't given here. A pair of members is compared in the methods that have both. The methods disagree on it if two put it in opposite orders, each by more than any stated margin, and it's otherwise too close to tell if one is within that margin. Signs are counted likewise. A percentage is null where the mean size is within the margin. Agreement between methods doesn't show that they're right.", "quantities": [{"quantity": "the residual resistivity, in µΩ·cm", "methods_and_checks": ["The Kubo–Greenwood formula on plane-wave DFT in VASP, with our own extrapolation from an added scattering rate η to none, in three random supercells of about 200 sites, with their atoms at rest after relaxations by a learned potential and then PBEsol. The cells' scatter leaves a value unsure by several per cent or more, in all the methods alike, so close members' order is unsure. We didn't calculate whether a crystal would hold so much disorder. We compared about 680 of our results with about 3 defects for each 100 sites, in PBEsol, with the dilute limit by another method and program, which they needn't match exactly. In hosts with ample carriers, about 530 defects with no spin gave a median of 0.99 times that limit, with four fifths between 0.78 and 1.22 times, and all between 0.3 and 2.5. Another 70 weak scatterers, whose limit is under 5 µΩ·cm, gave 0.8 to 2.3 times, and 34 that were run with spin 0.2 to 1.9. In semimetals and other hosts with few carriers, 46 gave 0.1 to 3.3 times. That leaves out the cases that we call unresolved and ten whose guests lay in another place, and no larger amount was compared. The functionals share these errors, so their spread is no bound on them. This method narrowly passed its lab check on crystals. r²SCAN (or PBEsol, for three with moments) was off by a factor of 1.32 on average, where our limit for passing is 1.35, against the measured residual resistivities of 21 crystals with 2 to 26% of vacancies or solutes. It gave 0.6 to 1.3 times the measured value, but 3.5 times for one nitride whose perfect crystal is unstable. It put in the right order all ten pairs that differ only in amount, and whose measured values differ by over 20%. None had interstitials or exchanged atoms, and none was of NiAl, TiN, Ru, Mo, Rh or Ir."], "members": [{"member": "NiSi (MnP type), with 6.2 for each 100 of all its sites, which is 12% of its Ni sites", "note": "A cell changed its shape by 6%, which a film's surroundings might not allow.", "r²SCAN": 160.0, "PBEsol": 160.0, "LDA": 159.0}, {"member": "TiSi2 (C54), with 6.2 for each 100 of all its sites, which is 19% of its Ti sites", "note": "In r²SCAN, PBEsol and LDA a higher range of η moves the value by over 20%.", "r²SCAN": 50.4, "PBEsol": 49.1, "LDA": 48.7}], "agreement": {"margin": 2.0, "all methods": {"on_each_member's_sign": {"agree": 2, "disagree": 0}, "on_each_pair's_order": {"agree": 1, "disagree": 0}}, "PBEsol against r²SCAN": {"on_each_member's_sign": {"agree": 2, "disagree": 0}, "on_each_pair's_order": {"agree": 1, "disagree": 0}, "mean_difference": -0.65, "mean_absolute_difference_as_percent_of_the_mean_size": 0.6, "mean_absolute_difference_in_changes_between_members_as_percent_of_their_mean_size": 1.2}, "LDA against r²SCAN": {"on_each_member's_sign": {"agree": 2, "disagree": 0}, "on_each_pair's_order": {"agree": 1, "disagree": 0}, "mean_difference": -1.35, "mean_absolute_difference_as_percent_of_the_mean_size": 1.3, "mean_absolute_difference_in_changes_between_members_as_percent_of_their_mean_size": 0.6}}}]}